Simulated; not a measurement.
{"property": "capture of carriers at a defect's level", "host": "wurtzite GaN", "formula": "GaN", "space_group": "P6_3mc", "defect": "Fe on a site of Ga next to In on a site of Ga", "symbol": "Fe_Ga–In_Ga", "level": "(0/-1)", "series": ["Capture at the levels of Fe_Ga–In_Ga in wurtzite GaN", "Capture at the (0/-1) level of Fe_Ga in wurtzite GaN, alone and with a neighbouring defect", "Capture at the (0/-1) level of In_Ga in wurtzite GaN, alone and with a neighbouring defect"], "method": "Every value is calculated by DFT, and not measured, in our plane-wave PAW DFT code. Each is under its method's name: the screened hybrid HSE06; DD-r²SCAN, which is r²SCAN with a share of 1/ε∞ = 0.184 of unscreened exact exchange; the middle-range hybrid HISS; or plain r²SCAN, whose gap is too narrow. The cell has 156 sites, on r²SCAN's lattice, with one mean-value k-point and smooth cutoffs centred on 480 eV (HSE06 and HISS) and 510 eV (DD-r²SCAN and r²SCAN). Each charge's start came from a search of many sites, shapes and spins in r²SCAN and HSE06, on an earlier build. HSE06 relaxed those starts. To find two states that a downhill path joins, one charge's structure is then given the other charge and relaxed. Each method relaxed both states at those spins, and followed each along the line through the minima, with closed shells kept unpolarised. Lower electronic states were searched for at both minima's structures, and not at the other points. The points take a looser SCF tolerance than the default, which moved a test's energy by under 0.2 meV. Where the carrier leaves its orbital on the defect, the difference of the two curves is extended as a straight line. Levels have Kumagai and Oba's correction (Phys. Rev. B 89, 195205), and count from that method's own band edges. The ions beyond the cell are added, as a second vibration that a point charge displaces, to the relaxation energies, Huang–Rhys factors, light, barriers and cross-sections. Cross-sections follow Alkauskas, Yan and Van de Walle (Phys. Rev. B 90, 075202), on each method's anharmonic curves. All take HSE06's electron–phonon coupling with the bands within 26 meV of the edge, uncorrected for the cell's charge, and a point charge's Sommerfeld factor at HSE06's harmonic mean mass. That analysis is by our own code. There is no spin–orbit coupling, dispersion term, vibrational entropy or narrowing of the gap by vibrations.", "lab_check": {"result": "This kind missed most of the marks that were set before it was compared with measurements. Only its levels passed. The figures are HSE06's, mostly for Si, Ge and GaN, and no gate oxide or silicon nitride was checked.", "levels": "Passed in HSE06 and DD-r²SCAN, and missed in the other two. 55 of 57 were found, and missed by 0.13 eV on average (10% of the gap), and by up to 0.67. DD-r²SCAN's missed by 0.13, HISS's by 0.18 and r²SCAN's by 0.28. Differences within a host missed by 0.14 eV, which is 90% of their mean size, though those over 0.2 eV had the right sign in 93% of pairs. The only three in oxides (Ga₂O₃ and ZnO) were all about 0.4 eV too shallow (34 to 71% of their depth). HSE06's gaps of GaN and AlN are 8% too narrow, and the other hybrids' 5 to 16% too wide. Oxides' gaps may be further off.", "relaxation_energies": "Missed. 20 were too large by 0.17 eV on average (53% of the measured mean), as an offset and not a factor, and the other hybrids' were larger still. In GaN about 0.07 eV of that comes from how the measured ones are defined. Changes within a host were good to 28%, and those over 0.1 eV had the right sign in 96% of pairs. Ten phonon energies were 37% too low, largely as they leave out the ions beyond the cell.", "light": "Missed. All 16 energies were too low, by 0.45 eV on average (17%; DD-r²SCAN's missed by 12% and HISS's by 11%) and by up to 1.3 in ZnO, though changes over 0.2 eV within a host all had the right sign. Ten widths in GaN were within 11% on average, but their order was unreliable.", "cross_sections": "Missed badly. 30 of 44 got a value. The 16 that release under three times their relaxation energy were off by a median factor of 10, and by up to 10⁵. The other 14 were off by a median factor of about 6,000, and by up to 10¹⁰ or more, nearly all too low, as were all 7 at attractive centres.", "barriers": "Missed. The cross-sections' own had a value for only 11, which missed by 0.02 eV on average, or as much as their size. Of the 16 classical barriers on the curves, 8 were under 0.1 eV, and the rest were 0.12 to 2.3 eV. So a high barrier or a small cross-section here doesn't show that the real capture is slow."}, "known_error": "A random sample, of 69 levels of 25 defects, was repeated in HSE06 in a cell about twice as large, at one k-point. In gaps over 2 eV the levels moved by 0.3% of the gap on average, the relaxation energies by 1.5% of their mean and the barriers by 5% of theirs. In narrower gaps those were 1.3%, 7% and 27%, the last mostly in a few cases. Cross-sections typically moved under twofold, but at worst by over 10⁵ (in Ge). By the later, fuller set of those repeats, about one in nine distances between the minima, and one in seven Huang–Rhys factors, moved by 10% or more. Searching 26 crossings in all coordinates changed their barriers by about 20% of their mean, and lowered 5 by over 0.1 eV. In a small cell, VASP's HSE06 repeated 172 sums of the two relaxation energies to 0.3% of their mean in the wider gaps, and to 0.5% in the narrower. In one more it ended in another electronic state, and was 55% higher. A barrier that rests on an extended curve is rough. Searching 61 defects again, with three times the random moves, found a lower state at 7 of their 183 stable charges (4%).", "definitions": "Q is the mass-weighted distance along the straight line from the higher charge's minimum (x = 0) to the lower's (x = 1). A charge's relaxation energy is its energy at the other's structure above its own minimum. Its phonon energy is from the cell's curvature along Q about that minimum, and its Huang–Rhys factor counts the phonons in its relaxation. A barrier on the curves is the least classical energy at which the two states meet, with the carrier at its band's edge. Tunnelling or a crossing off the line can make a real activation energy far lower, and a repulsive centre's field adds to it. Marcus's is (released − λ)²/4λ, for the mean relaxation energy λ, where the two are within twofold. A capture is inverted if it releases more than the final charge's relaxation energy. Light's energies are vertical ones, between the level and that band's edge. They're given where they lie in the gap and both charges keep the carrier on the defect, and don't show that it glows. A width is at half height, for a Gaussian. It takes one vibration along the line for all those in the cell, and so is narrower than they would give wherever soft and stiff ones both take part. A cross-section is for direct capture by many phonons alone, into one final structure, and is the coefficient over √(3kT/m), with the density-of-states mass. It leaves out capture through excited or hydrogen-like states, other vibrations, Auger capture and light, so a real one can be far larger. The carrier is taken to be in its band, though many oxides trap holes by themselves. A host's atom between the sites, with an empty site beside it, has sometimes just swung aside by about 1 Å, with its bonds whole. A small v is a vacancy.", "notes_with_values_in_HSE06_unless_they_name_another_method": ["Some of these results are doubtful; see the notes after them."], "band_gap_eV": {"HSE06": 3.21, "DD-r²SCAN": 3.69, "HISS": 4.06, "r²SCAN": 2.36}, "level_above_valence_band_eV": {"HSE06": 2.74, "DD-r²SCAN": 3.09, "HISS": 2.79, "r²SCAN": 2.5}, "distance_between_the_minima_u½Å": {"HSE06": 0.94, "DD-r²SCAN": 0.96, "HISS": 0.96, "r²SCAN": 0.94}, "longest_move_of_an_atom_Å": {"HSE06": 0.08, "DD-r²SCAN": 0.09, "HISS": 0.09, "r²SCAN": 0.07}, "part_of_each_relaxation_energy_from_ions_beyond_the_cell_eV": 0.14, "states": [{"charge": 0, "net_spin_μB": 5, "structure_in_HSE06": "One Fe lies on a 4-fold site of Ga, with 4 N at 1.95 to 1.98 Å. One In lies on a 4-fold site of Ga, with 4 N at 2.10 to 2.11 Å. Those two atoms are 3.21 Å apart.", "relaxation_energy_eV": {"HSE06": 0.55, "DD-r²SCAN": 0.57, "HISS": 0.63, "r²SCAN": 0.46}, "phonon_energy_meV": {"HSE06": 63, "DD-r²SCAN": 63, "HISS": 68, "r²SCAN": 56}, "Huang_Rhys_factor": {"HSE06": 8.0, "DD-r²SCAN": 8.2, "HISS": 8.6, "r²SCAN": 7.3}}, {"charge": -1, "net_spin_μB": 4, "structure_in_HSE06": "One Fe lies on a 4-fold site of Ga, with 4 N at 2.03 to 2.05 Å. One In lies on a 4-fold site of Ga, with 4 N at 2.07 to 2.13 Å. Those two atoms are 3.18 Å apart.", "relaxation_energy_eV": {"HSE06": 0.53, "DD-r²SCAN": 0.54, "HISS": 0.61, "r²SCAN": 0.43}, "phonon_energy_meV": {"HSE06": 59, "DD-r²SCAN": 59, "HISS": 63, "r²SCAN": 53}, "Huang_Rhys_factor": {"HSE06": 8.0, "DD-r²SCAN": 8.3, "HISS": 8.8, "r²SCAN": 7.0}}], "electron_capture": {"reaction": "Fe_Ga–In_Ga(0) + e⁻ → Fe_Ga–In_Ga(-1)", "centre": "neutral", "energy_released_eV": {"HSE06": 0.47, "DD-r²SCAN": 0.6, "HISS": 1.27, "r²SCAN": -0.13}, "barrier_on_the_curves_eV": {"HSE06": 0.0, "DD-r²SCAN": 0.0}, "Marcus's_barrier_eV": {"HSE06": 0.0, "DD-r²SCAN": 0.0, "HISS": 0.17, "r²SCAN": 0.19}, "emitted_light_eV": {"DD-r²SCAN": 0.06, "HISS": 0.66}, "its_width_at_0_K_eV": {"HISS": 0.49}, "absorbed_light_that_frees_the_carrier_eV": {"HSE06": 1.02, "DD-r²SCAN": 1.16, "HISS": 1.89, "r²SCAN": 0.33}, "direct_multiphonon_cross_section_at_300_K_cm²": {"HSE06": 2.7e-17, "DD-r²SCAN": 3e-17, "HISS": 1.2e-18, "r²SCAN": 7.6e-21}, "its_range_among_the_hybrids_in_decades": 1.4, "in_HSE06": {"coupling_eV_per_u½Å": 0.005, "coupling_taken_at": "Fe_Ga–In_Ga(-1)", "Sommerfeld_factor_at_300_K": 1.0, "coefficient_at_300_K_cm³_per_s": 6.9e-10, "cross_section_cm²": {"150 K": 4e-17, "450 K": 2e-17}, "its_activation_energy_near_300_K_eV": -0.02}}, "hole_capture": {"reaction": "Fe_Ga–In_Ga(-1) + h⁺ → Fe_Ga–In_Ga(0)", "centre": "attractive", "energy_released_eV": {"HSE06": 2.74, "DD-r²SCAN": 3.09, "HISS": 2.79, "r²SCAN": 2.5}, "barrier_on_the_curves_eV": {"DD-r²SCAN": "over 2.5"}, "Marcus's_barrier_eV": {"HSE06": 2.26, "DD-r²SCAN": "over 2.5", "HISS": 1.92, "r²SCAN": 2.34}, "emitted_light_eV": {"HSE06": 2.2, "DD-r²SCAN": 2.53, "HISS": 2.17, "r²SCAN": 2.03}, "its_width_at_0_K_eV": {"HSE06": 0.46, "DD-r²SCAN": 0.46, "HISS": 0.5, "r²SCAN": 0.41}, "absorbed_light_that_frees_the_carrier_eV": {"DD-r²SCAN": 3.64, "HISS": 3.4}, "doubts_on_the_cross_section": "In HSE06 the capture releases over three times its relaxation energy, where one vibration gives far too little, and other routes usually take over. An attractive centre often captures much faster through its hydrogen-like states.", "direct_multiphonon_cross_section_at_300_K_cm²": {"HSE06": "under 1e-24", "DD-r²SCAN": "under 1e-24", "HISS": "under 1e-24", "r²SCAN": "under 1e-24"}, "in_HSE06": {"coupling_eV_per_u½Å": 0.0044, "coupling_taken_at": "Fe_Ga–In_Ga(0)", "Sommerfeld_factor_at_300_K": 12.0}}, "agreement_between_methods": {"the_level_lies": {"in the gap's upper half": "HSE06, DD-r²SCAN and HISS", "outside the gap": "r²SCAN"}, "the_lower_barrier_on_the_curves_is": {"the electron's": "HSE06, DD-r²SCAN, HISS and r²SCAN"}, "the_electron's_capture_is": {"not inverted": "HSE06 and r²SCAN", "inverted": "DD-r²SCAN and HISS"}, "the_hole's_capture_is": {"inverted": "HSE06, DD-r²SCAN, HISS and r²SCAN"}, "range_of_λ_among_the_hybrids_as_percent_of_its_mean": 14}, "atoms_in_HSE06": {"orbital_that_takes_the_carrier": "By Löwdin's projections at x = 0.5 and one k-point, which can make like atoms differ, it has 89% on Fe1 (mostly d), and 0% on the half of the atoms that is furthest from the defect.", "bonds_and_near_distances_that_change_most_Å_from_0_to_-1": ["N1–Fe1 1.947 → 2.040", "N3–Fe1 1.960 → 2.040", "N4–Fe1 1.981 → 2.055", "N2–Fe1 1.960 → 2.029", "Ga1–N3 1.942 → 1.899", "N1–Ga2 1.927 → 1.885"], "columns": "atom | place at x = 0, in Å from the defect's middle | move to x = 1, in Å | moments at x = 0 and 1, in μB | Bader charges likewise", "nearest_atoms": ["Fe1 | -0.81 0.47 -1.31 | 0.01 0.00 -0.01 | 4.04 3.53 | 1.61 1.23", "In1 | 0.81 -0.47 1.31 | -0.02 0.01 -0.02 | 0.02 0.01 | 1.59 1.58", "N1 | -0.92 0.53 0.64 | -0.01 0.02 0.08 | 0.17 0.06 | -1.64 -1.67", "N2 | -0.79 2.33 -1.93 | 0.01 0.08 -0.01 | 0.16 0.07 | -1.67 -1.70", "N3 | -2.41 -0.48 -1.93 | -0.05 -0.05 -0.02 | 0.15 0.06 | -1.67 -1.70", "N4 | 0.83 -0.48 -1.89 | 0.06 -0.05 -0.03 | 0.15 0.06 | -1.68 -1.71", "N5 | 2.53 0.53 0.63 | 0.00 0.00 0.00 | 0.00 0.00 | -1.67 -1.67", "N6 | 0.81 -2.45 0.63 | 0.00 0.00 0.00 | 0.00 0.00 | -1.67 -1.67", "N7 | 0.81 -0.47 3.42 | 0.00 0.00 0.00 | 0.01 0.00 | -1.67 -1.68", "Ga1 | -2.38 -2.31 -1.27 | -0.01 0.01 0.00 | 0.02 0.01 | 1.69 1.68", "Ga2 | -0.81 2.33 1.32 | 0.00 0.00 0.01 | 0.02 0.01 | 1.69 1.69"]}, "curves_in_HSE06": {"columns": "x | Q in u½Å | the cell's energy in eV above its own minimum, of Fe_Ga–In_Ga(0) | of Fe_Ga–In_Ga(-1). Brackets mark a point that the curve leaves out, as one charge's electrons are changing their state there or before it, and a dash one that wasn't obtained.", "points": ["-2.33 | -2.20 | 2.611 | (3.830)", "-1.74 | -1.64 | 1.411 | 3.007", "-1.16 | -1.09 | 0.611 | 1.848", "-0.58 | -0.54 | 0.147 | 0.970", "0.00 | 0.00 | 0.000 | 0.383", "0.25 | 0.24 | 0.026 | 0.214", "0.50 | 0.47 | 0.104 | 0.094", "0.75 | 0.71 | 0.231 | 0.023", "1.00 | 0.94 | 0.405 | 0.000", "1.61 | 1.52 | 1.018 | 0.136", "2.29 | 2.15 | 1.984 | 0.591", "3.00 | 2.82 | 3.284 | 1.389", "3.77 | 3.54 | 4.970 | 2.586"]}, "host_crystal": {"primitive_cell_Å": ["3.1839 0.0000 0.0000", "-1.5920 2.7574 0.0000", "0.0000 0.0000 5.1846"], "supercell_matrix": [[3, -1, 1], [-2, -3, 2], [1, -2, -2]], "nearest_image_Å": 12.6, "means_over_directions_in_r²SCAN": {"optical_permittivity": 5.43, "static_permittivity": 9.95, "mean_longitudinal_optical_phonon_meV": 91}, "masses_of_one_band_and_valley_in_HSE06": {"electron": {"density_of_states": 0.2, "harmonic_mean": 0.2}, "hole": {"density_of_states": 1.4, "harmonic_mean": 0.51}}}, "notes_on_the_results": {"notes_with_values_in_HSE06_unless_they_name_another_method": ["This Fe_Ga–In_Ga(-1) lies 0.02 eV above the lowest that was found at that charge. The level between the two charges' lowest states is at 2.72 eV from the valence band's edge.", "In r²SCAN the level lies outside the gap, so one of the two charges would give up its carrier to a band."]}, "run_times": ["HSE06 relaxation and search for lower electronic states in our DFT code, 3 runs (156 atoms): 28 to 48 s each on one H100.", "HSE06 in our DFT code: both charges' relaxations, the points of both curves, and the searches for lower electronic states (156 atoms): 293 s on one H100.", "HSE06 relaxation of the perfect supercell, and band edges in the primitive cell, in our DFT code (156 atoms): 19 s on one H200.", "HSE06 electron–phonon couplings with the band edges in our DFT code (156 atoms): 187 s on one H100.", "DD-r²SCAN in our DFT code: both charges' relaxations, the points of both curves, and the searches for lower electronic states (156 atoms): 339 s on one H100.", "DD-r²SCAN relaxation of the perfect supercell, and band edges in the primitive cell, in our DFT code (156 atoms): 17 s on one H200.", "HISS in our DFT code: both charges' relaxations, the points of both curves, and the searches for lower electronic states (156 atoms): 383 s on one H100.", "HISS relaxation of the perfect supercell, and band edges in the primitive cell, in our DFT code (156 atoms): 28 s on one H200.", "r²SCAN in our DFT code: both charges' relaxations, the points of both curves, and the searches for lower electronic states (156 atoms): 1,649 s on 32 vCPUs (AMD EPYC 9755).", "r²SCAN relaxation of the perfect supercell, and band edges in the primitive cell, in our DFT code (156 atoms): 12 s on one H200."]}